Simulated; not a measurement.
{"formula": "Al5As3S3", "space_group": "Pmm2", "property": "point defect", "of": {"defect": "S vacancy", "site": ["S", "2h", 0.5, 0.3367, 0.2687]}, "method": {"name": "r²SCAN supercell at one k-point, searched from several starting structures in PBEsol, corrected for its size, and set against HSE06's band edges", "program": "VASP 6.6.1, with our DFT code for the band edges and the permittivity, and pydefect 0.10.1 for the correction", "known_error": "Seven anion vacancies' levels were 0.6 eV from measured ones on average; formation energies were 0.5 eV off for Schottky and Frenkel pairs, nearly all in halides, and a like calculation of neutral oxygen vacancies was 0.8 eV off."}, "notes": ["Only the nearest neighbours are listed, so longer bonds may be left out.", "The remaining notes are on the crystal's structure and ground state.", "The gap in r²SCAN is typically 20 to 30% too narrow, by our tests."], "caution": "Some of these results are doubtful; see the notes after them.", "structure": {"cell": {"a": 3.878, "b": 11.617, "c": 5.583}, "sites": [["Al", "1a", 0, 0, 0], ["Al", "2g", 0, 0.3462, 0.0311], ["Al", "2h", 0.5, 0.1755, 0.5045], ["As", "1c", 0.5, 0, 0.2621], ["As", "2g", 0, 0.178, 0.7641], ["S", "1b", 0, 0.5, 0.8066], ["S", "2h", 0.5, 0.3367, 0.2687]], "relaxed_in": "r²SCAN", "starting_structure": "a calculated one, made by putting other elements into a structure from the Materials Project or the Crystallography Open Database and relaxing it with the learned potential PET-OMat"}, "values": {"host_band_gap_eV": 2.31, "stable_charges": [2, 0, -1, -2], "transition_levels": [{"charges": "+2/0", "above_valence_band_eV": 0.76, "below_conduction_band_eV": 1.54}, {"charges": "0/-1", "above_valence_band_eV": 1.65, "below_conduction_band_eV": 0.65}, {"charges": "-1/-2", "above_valence_band_eV": 2.15, "below_conduction_band_eV": 0.16}], "formation_energy_with_fermi_level_at_valence_band_top_eV": {"+2": 0.39, "+1": 1.93, "0": 1.92, "-1": 3.57, "-2": 5.72}, "formation_energy_with_fermi_level_in_mid_gap_eV": 1.92, "growth_for_these_energies": {"favours_the_defect": "most", "chemical_potentials_from_elements_at_0_K_eV": {"S": -2.07}, "in_equilibrium_with": ["the phases into which the crystal would decompose, in its place", "elemental Al", "solid Al₂S₃ from the Materials Project"]}, "opposite_growth": {"chemical_potentials_from_elements_at_0_K_eV": {"S": -1.24}, "in_equilibrium_with": ["the phases into which the crystal would decompose, in its place", "elemental As", "solid AlAs from the Materials Project", "solid Al₂S₃ from the Materials Project"], "adds_to_formation_energy_eV": 0.83}, "unpaired_electrons": {"+2": 0, "0": 0, "-1": 1, "-2": 0}, "capture_of_a_carrier": {"charge_before": -1, "captures": "hole", "zero_phonon_line_eV": 1.65, "relaxation_energy_eV": 0.48, "mean_phonon_energy_meV": 29, "huang_rhys_factor": null, "classical_barrier_to_nonradiative_capture_eV": 0.73, "emission_peak_if_radiative_eV": 1.18, "emission_width_at_300_K_eV": 0.39}}, "ground_state": {"method": "r²SCAN", "program": "our DFT code", "energy_above_hull_meV_per_atom": 25, "magnetic_order": "none"}, "notes_on_the_results": {"notes": ["Charges from +2 to −2 were calculated, in a supercell of 55 atoms whose images lie 9.6 Å apart. There, at one mean-value k-point, away from Γ, VASP relaxed 15 defect structures with PBEsol, and then, with r²SCAN, the best at each charge that the defect held. A relaxation stops, often at its first step in the second functional, once it is predicted to gain under 4 meV more in the first or 8 meV in the second, and that gain is counted. One that runs out of steps may have up to 50 meV left. The size correction (after Kumagai and Oba) uses a static permittivity of 8.0 to 9.6 by axis. Of two sites it is on the one that is lowest at a charge of +2, by 0.20 eV in PBEsol. Its other charges were started only there, and on another site its levels may differ.", "Aligned by the mean electrostatic potential, HSE06's valence-band top lies 0.27 eV below r²SCAN's, and its conduction-band bottom 0.07 eV above r²SCAN's, whose gap is 1.97 eV with the supercell's settings. Unless it is said below, a deep level stays put while those edges move, so its depth changes by that edge's shift.", "The level (+2/0) takes more than one electron at once (negative U), and there the charge +1 lies 0.77 eV higher.", "At a charge of +2, one Al atom nearby moves 1.5 Å away from the site, and then has 3 S at 2.15 to 2.50 Å and 1 As at 2.60 Å, while one other Al atom moves 1.4 Å away from the site. At a charge of 0, its 3 nearest Al (at first 2.29 to 2.35 Å away) move by up to 0.8 Å outwards and 0.4 Å inwards. At a charge of −1, with one unpaired electron and 43% of the atoms' spin on two Al, its 3 nearest Al (at first 2.29 to 2.35 Å away) move by 0.2 to 0.7 Å inwards. At a charge of −2, its 3 nearest Al (at first 2.29 to 2.35 Å away) move by 0.2 to 0.8 Å inwards.", "These energies put the crystal 25 meV per atom above its competing phases of other formulas, which is within the functional's error, so it is taken as level with them, which narrows the chemical potentials' range or fixes them.", "At a charge of −1 the defect can capture a hole from the valence-band top, which frees 1.65 eV. The atoms then move, by 7.3 amu^½ Å in mass-weighted distance, and give 0.48 eV to phonons, so the emission peaks at 1.18 eV. Of that relaxation, 0.08 eV is the correction for the cell's size, mostly for the ions' polarisation beyond it. The motion and its forces are only those within the cell. By the forces that set off that motion, the phonons' mean energy is 29 meV, and so the Huang–Rhys factor is 16. That makes the band 0.28 eV wide at half its height in the cold, and 0.39 eV at 300 K. The two states' parabolas cross 0.73 eV up, which is the classical barrier to capture without light. Any error in HSE06's gap passes into these energies. Stiff modes rule the phonons' mean energy, and far softer ones the atoms' motion, so that Huang–Rhys factor can't be trusted. In our tests in GaN, this method's emission peaks were 0.15 to 0.9 eV too low.", "That near the conduction-band bottom, and at so high a charge, (−1/−2) may not lie in the gap at all, given the error of the correction for the cell's size."]}, "run_times": {"this_property": ["Our DFT code, r²SCAN single point (11 atoms, 32 k-points): 7 s on 4 vCPUs (AMD EPYC).", "Our DFT code, HSE06 single point with band energies (11 atoms, 32 k-points, bands at 4 k-points): 83 s on 16 vCPUs (AMD EPYC).", "Our DFT code, r²SCAN single point with band energies (11 atoms, 72 k-points, bands at 4 k-points): 14 s on 4 vCPUs (AMD EPYC).", "Our DFT code, r²SCAN DFPT Γ-point phonons, permittivity and Born charges with their ground state (11 atoms, 64 k-points, further k-points of its own for the field's response): 47 s on 16 vCPUs (AMD EPYC).", "pydefect, finite-size charge corrections, 16 runs: 2 to 4 s each on 4 vCPUs, summing to 38 s.", "Its runs, timed or not, include those on the perfect crystal, and any on an element, but not those behind its hull of competing phases."]}}